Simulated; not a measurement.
{"formula": "CsLiVCl6", "space_group": "P312", "property": "magnetic ordering temperature, exchange couplings and magnons", "method": {"name": "r²SCAN+U+rVV10 (U = 1 eV on V) fit to collinear orders' energies, with a classical Monte Carlo", "program": "The DFT code and UppASD 6.0.2", "known_error": "On oxides and fluorides with a U it was mostly too low, and came within a quarter of the measured ordering temperature for 7 of 9 in our first test but only 1 of 11 in a second, where it gave 0.1 to 2 times the measured one, and it was far too high for a ferromagnetic iodide."}, "notes": ["These values belong to the calculated collinear order, which may well not be the real one, and another order would have others.", "The couplings are from the energies of collinear orders, with the relaxed crystal held. 10 runs were made, in cells of up to 36 atoms. The k-meshes have 12 to 32 points.", "The Curie–Weiss temperature is much rougher than an ordering temperature, and can have the wrong sign where couplings compete.", "A coupling's neighbours are the number of such pairs that an atom of its first site has, on average.", "With the same couplings, quantum spins S would have mean-field and Curie–Weiss temperatures (S + 1)/S times as large as these classical ones.", "With a U the couplings and magnons may still be too strong. Classical spins order too low, which can hide that in the temperature.", "The remaining notes are on the crystal's structure and ground state.", "In our tests on five chlorides and bromides, the gap in r²SCAN with a U was up to 1.5 eV too narrow.", "r²SCAN+U+rVV10 can choose the wrong magnetic order, or give one to a crystal that really has none.", "A U can give moments to a compound with one d electron that really has none, as it does the metal SrVO₃, and VO₂, whose ions really pair."], "caution": "Some of these results are doubtful; see the notes after them.", "values": {"curie_temperature_K": 2.0, "mean_field_temperature_K": 4.1, "curie_weiss_temperature_K": 4.1, "model_keeps_the_order": true, "magnon_bandwidth_meV": 3.2, "mean_spins_with_what_they_induce_μB": {"V": 1.0}, "chief_couplings": [{"pair": "V–V", "distance_Å": 6.31, "neighbours": 6, "J_meV": 0.18}]}, "structure": {"cell": {"a": 6.31, "c": 7.664}, "sites": [["Cs", "1a", 0, 0, 0], ["Li", "1d", "1/3", "2/3", 0.5], ["V", "1f", "2/3", "1/3", 0.5], ["Cl", "6l", 0.3806, 0.0219, 0.6753]], "relaxed_in": "r²SCAN+U+rVV10 (U = 1 eV on V)", "starting_structure": "a calculated one from the Alexandria database"}, "ground_state": {"method": "r²SCAN+U+rVV10", "program": "dft", "energy_above_hull_meV_per_atom": 61, "magnetic_order": "ferromagnetic", "kind_of_order_is_decided_in_this_method": false}, "notes_on_the_results": {"notes": ["They are fitted to E = −Σ J e·e over pairs of unit vectors, so a positive J favours parallel spins. There are 2 couplings, out to 7.7 Å, which take in those of longer bonds. Of the couplings, 1 is too small to tell from none, and taken as none. The fit misses the energies by 0.04 meV per spin, where those energies span 0.77 meV per spin. So large a misfit could hide weak couplings that matter, so the results are rough.", "All of one atom's couplings add up to: V +1.06 meV.", "In the model this order is stable against every small turn, so no spiral, canting or other order lies lower.", "In one direction its order has next to no stiffness, since its layers or chains are hardly coupled or since couplings cancel, and a lone layer or chain of such spins never quite orders. So the Monte Carlo's figure is only an estimate: the temperature at which the order spreads across the finite sample that was simulated, or across one of its layers. Whether and where the real crystal orders would depend on its anisotropy and on quantum fluctuations, which are left out.", "The magnons are from linear spin-wave theory without anisotropy, and some spins twist almost freely, at least in one direction, so no stiffness is given for the long waves.", "The remaining notes are on the crystal's structure and ground state.", "The magnetic order is undecided, since the lowest states are too close to rank with confidence."]}, "run_times": {"this_property": ["r²SCAN+U+rVV10 single point, 8 runs (spin-polarised): from 12 s (18 atoms, 24 k-points) to 2.8 min (36 atoms, 15 k-points) on 16 vCPUs (Intel Xeon), summing to 6.1 min.", "r²SCAN+U+rVV10 single point, 2 runs (18 atoms, 32 k-points, spin-polarised): 31 to 38 s each on 4 vCPUs (Intel Xeon).", "UppASD, classical Heisenberg Monte Carlo temperature scan with the model's ground state and spin waves (1 spin and 3 couplings per cell, supercells of some thousands of spins): 45 s on 16 vCPUs (AMD EPYC).", "Together these used 1.9 vCPU-hours."]}}